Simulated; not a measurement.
{"material": "amorphous SiO₂/largely crystalline HfO₂ with an oxide layer of 75% La and 25% Lu", "family": "dipole layers between amorphous silica and largely crystalline hafnia", "design": {"dopant": "Lu", "codopant": "La", "share": 75}, "added_cations_1e14_per_cm2": {"La": 5.44, "Lu": 1.81}, "method": "Learned potentials made this structure. NEP89 quenched the two films, and PET-MAD relaxed them, and then, with every mass set to 25 u, melted the middle of the stack at 5000 K, held it at 3200 K for 4.5 ps, cooled it to 1400 K in 9 ps and then to 100 K, and relaxed it. r²SCAN at 500 eV (PAW, Γ point, dipole correction) then relaxed it for up to 12 steps, towards 0.12 eV/Å. Atoms tagged 0 stayed where the potentials put them, and those tagged 2 moved as one body. The undoped stacks' and crystalline oxides' values were calculated beforehand in the DFT code, with the same PAW files. A threshold shift is the vacuum step of a blank, which is the same stack with a layer of HfO₂, less this stack's.", "check_against_measurements": "This method missed its check: for six elements, differences between mean shifts were 0.32 V off, where 0.25 was allowed and predicting no change gives 0.44. That supports a large change's direction, and not its size. The other quantities are unchecked. No measured shift was compared for Lu.", "limits": "There is no silicon channel, gate metal or fixed charge, and the layer was put at the interface by hand. The potentials have no explicit long-range electrostatics. PET-MAD's energies favour large dipoles more than r²SCAN's do, so it probably exaggerates differences between layers. The slab's free faces can set its gap. The melt's height is fixed by an assumed volume for each oxide, which the added thickness mostly repeats.", "note": "This is one small glass. Its step scatters from glass to glass by 0.6 to 1.2 V, depending on the layer, so only the mean of many is a prediction. A state's shares are as the DFT code divides it among the atoms, and another division would give other shares.", "zero_of_the_shifts": "The blank only adds HfO₂ to HfO₂, which should shift nothing, yet its vacuum step lies 0.26 ± 0.05 V from that of the stack with no layer, for an unknown cause. So the zero of these shifts is unsure by about that much, and those from the blank were mostly more negative than the measured ones.", "threshold_shift_of_all_cells_V": {"mean": -0.518, "standard_error": 0.065, "cells": 128, "mean_from_the_stack_with_no_layer": -0.254}, "r2SCAN": {"vacuum_step_hafnia_less_silica_eV": -1.012, "slab_gap_eV": 3.931, "highest_filled_state_shares": {"Si": 0.01, "O": 0.89, "Hf": 0.01, "La": 0.08, "Lu": 0.01}, "lowest_empty_state_shares": {"Si": 0.0, "O": 0.4, "Hf": 0.53, "La": 0.06, "Lu": 0.0}, "threshold_shift_V": -0.588, "largest_force_left_eV_per_angstrom": 0.4, "dopants": {"La": {"effective_coordination_number": 5.31, "oxygen_bond_angstrom": 2.424, "share_of_its_oxygens_on_Si": 0.35, "share_of_its_oxygens_on_Hf": 0.62}, "Lu": {"effective_coordination_number": 4.8, "oxygen_bond_angstrom": 2.196, "share_of_its_oxygens_on_Si": 0.75, "share_of_its_oxygens_on_Hf": 0.33}}, "Si_O_Si_bridges": 42, "oxygens_on_one_Si": 12, "O_O_bonds": 0}, "structure_from_the_learned_potentials": {"cell_angstrom": [10.5, 10.5, 29.0], "elements": "Si Si Si Si O Si O O O O O O O O Si O Si O O O O Si Si O Si O Si Si O Si O Si O O Si O O Si Si O Si O O O Si O Si O O O O O O O O Si O O O Si O O O O O O Si O O O Si O O O O Hf Hf Hf O O Hf O Hf O Hf O O Hf O O Hf Hf O O Hf Hf O O Hf Hf O O O O Hf O O Hf O Hf O O Hf O O O O O O O Hf O O O O Hf Hf O O O O O Hf Hf O O O O O O O O Hf Hf O O O La Lu La O O La Lu O La La O O O O La O O", "tags": "10110101010010101001100110010000001010010001110011011111001011010101111012222222211112211112212111111122111221212121221211121121221112221212222211111111111111111111", "positions_angstrom": [[5.072, 10.182, 11.839], [0.029, 0.477, 6.191], [4.362, 2.758, 12.185], [1.31, 1.025, 9.852], [0.359, 4.674, 5.552], [9.254, 2.619, 10.987], [9.82, 3.483, 7.574], [10.14, 1.89, 14.773], [0.684, 6.24, 7.761], [8.765, 1.24, 11.727], [0.181, 1.954, 5.539], [3.672, 9.9, 7.843], [9.72, 7.717, 9.944], [10.15, 7.222, 5.562], [4.418, 4.114, 9.448], [7.643, 7.976, 5.64], [10.256, 6.383, 9.119], [6.54, 6.491, 7.439], [8.519, 3.264, 5.271], [4.128, 9.801, 10.509], [4.042, 10.374, 15.603], [5.299, 6.483, 8.45], [2.772, 0.63, 7.241], [2.836, 3.205, 12.4], [8.169, 10.291, 11.213], [7.267, 3.893, 7.493], [9.726, 9.904, 8.712], [2.459, 6.352, 10.406], [4.418, 3.445, 7.942], [9.18, 8.419, 6.067], [9.658, 9.838, 5.391], [4.358, 3.107, 6.372], [4.987, 6.878, 5.36], [2.139, 1.494, 8.47], [8.905, 5.097, 13.102], [1.559, 10.446, 6.399], [4.577, 1.127, 12.375], [0.732, 6.16, 6.131], [6.57, 6.749, 5.85], [5.212, 7.993, 9.032], [3.713, 6.039, 6.022], [9.44, 8.628, 7.686], [3.912, 6.239, 7.626], [4.792, 3.067, 10.616], [3.869, 8.893, 9.168], [2.67, 7.818, 9.535], [8.556, 4.02, 8.448], [9.779, 0.637, 7.635], [1.673, 0.17, 16.807], [9.291, 6.393, 12.19], [2.232, 6.563, 5.63], [0.244, 2.223, 10.37], [5.556, 5.311, 9.523], [0.742, 8.172, 12.134], [8.328, 3.148, 9.789], [9.817, 7.797, 11.602], [7.074, 5.351, 5.2], [8.817, 5.601, 8.771], [9.332, 3.734, 12.175], [9.993, 3.36, 5.962], [0.867, 5.931, 10.251], [8.818, 9.054, 12.014], [3.708, 4.437, 5.674], [0.612, 10.079, 9.493], [3.584, 1.677, 6.283], [3.152, 6.747, 11.817], [7.146, 3.866, 5.868], [3.084, 4.957, 9.798], [1.997, 0.591, 11.245], [8.45, 10.201, 9.636], [2.56, 0.437, 15.434], [5.812, 2.971, 5.638], [2.835, 2.264, 19.027], [0.654, 6.594, 23.747], [7.657, 6.593, 23.74], [4.156, 10.474, 22.27], [5.906, 2.639, 23.37], [7.656, 10.476, 22.271], [5.906, 4.11, 21.977], [9.408, 6.638, 21.784], [9.405, 2.639, 23.377], [4.688, 9.002, 12.87], [5.694, 9.333, 16.014], [5.174, 7.385, 15.624], [0.861, 8.449, 16.898], [5.907, 6.637, 21.784], [9.407, 4.11, 21.986], [3.725, 6.328, 16.634], [3.822, 5.323, 14.874], [4.282, 4.148, 19.878], [5.876, 8.056, 19.533], [7.657, 5.224, 22.267], [7.652, 3.787, 23.797], [0.792, 5.412, 20.126], [0.656, 5.226, 22.273], [6.727, 2.043, 17.173], [6.772, 2.844, 19.202], [4.102, 8.012, 20.279], [2.316, 4.22, 18.936], [2.261, 0.361, 19.025], [2.799, 6.212, 18.546], [5.858, 9.183, 17.966], [2.403, 1.39, 21.787], [2.405, 9.362, 21.986], [9.334, 9.44, 19.571], [0.526, 0.259, 20.044], [5.979, 3.85, 16.733], [0.654, 10.477, 22.273], [5.908, 1.387, 21.787], [6.608, 4.835, 18.568], [2.402, 6.641, 21.789], [10.361, 6.834, 17.595], [4.156, 5.225, 22.268], [0.462, 3.379, 18.52], [4.158, 6.591, 23.743], [5.514, 6.47, 18.349], [9.405, 9.361, 21.981], [4.157, 3.784, 23.795], [5.032, 1.434, 17.96], [5.907, 9.359, 21.98], [4.831, 2.131, 19.774], [10.182, 8.453, 15.329], [8.303, 5.331, 17.703], [0.655, 1.344, 23.748], [7.897, 5.108, 20.154], [9.506, 6.316, 19.397], [2.406, 2.638, 23.373], [9.778, 4.987, 14.48], [7.654, 9.035, 23.798], [0.653, 9.036, 23.798], [2.216, 8.929, 18.53], [2.382, 7.544, 16.043], [2.228, 7.466, 19.904], [2.405, 7.889, 23.374], [4.157, 9.034, 23.797], [0.656, 3.787, 23.8], [7.894, 0.174, 20.147], [7.656, 1.344, 23.747], [6.601, 10.281, 11.425], [4.155, 1.342, 23.742], [2.406, 4.111, 21.984], [9.405, 1.39, 21.79], [5.906, 7.887, 23.37], [9.405, 7.888, 23.37], [0.203, 7.973, 19.978], [2.527, 2.07, 15.167], [7.465, 8.726, 15.278], [5.104, 6.284, 13.335], [4.213, 3.371, 15.349], [8.562, 6.797, 15.712], [9.718, 9.687, 17.692], [8.742, 2.065, 17.348], [0.095, 3.454, 16.236], [2.48, 9.135, 12.312], [2.839, 4.301, 16.987], [9.038, 0.008, 15.516], [1.151, 1.965, 13.025], [6.73, 0.699, 15.75], [5.181, 3.516, 13.36], [3.99, 0.251, 20.149], [7.401, 5.474, 13.597], [9.164, 2.471, 19.683], [1.899, 10.325, 14.054], [8.039, 7.824, 19.523]]}, "structure_after_r2SCAN": {"cell_angstrom": [10.5, 10.5, 29.0], "elements": "Si Si Si Si O Si O O O O O O O O Si O Si O O O O Si Si O Si O Si Si O Si O Si O O Si O O Si Si O Si O O O Si O Si O O O O O O O O Si O O O Si O O O O O O Si O O O Si O O O O Hf Hf Hf O O Hf O Hf O Hf O O Hf O O Hf Hf O O Hf Hf O O Hf Hf O O O O Hf O O Hf O Hf O O Hf O O O O O O O Hf O O O O Hf Hf O O O O O Hf Hf O O O O O O O O Hf Hf O O O La Lu La O O La Lu O La La O O O O La O O", "tags": "10110101010010101001100110010000001010010001110011011111001011010101111012222222211112211112212111111122111221212121221211121121221112221212222211111111111111111111", "positions_angstrom": [[5.105, 10.092, 11.812], [0.029, 0.477, 6.191], [4.505, 2.689, 12.124], [1.302, 1.024, 9.848], [0.359, 4.674, 5.552], [9.17, 2.582, 10.932], [9.82, 3.483, 7.574], [9.873, 1.815, 14.479], [0.684, 6.24, 7.761], [8.596, 1.254, 11.67], [0.181, 1.954, 5.539], [3.672, 9.9, 7.843], [9.759, 7.765, 9.892], [10.15, 7.222, 5.562], [4.375, 4.118, 9.424], [7.643, 7.976, 5.64], [10.249, 6.391, 9.108], [6.54, 6.491, 7.439], [8.519, 3.264, 5.271], [4.068, 9.68, 10.567], [3.769, 10.238, 15.316], [5.299, 6.483, 8.45], [2.772, 0.63, 7.241], [3.044, 3.058, 12.688], [8.158, 10.257, 11.169], [7.267, 3.893, 7.493], [9.726, 9.904, 8.712], [2.421, 6.372, 10.343], [4.418, 3.445, 7.942], [9.18, 8.419, 6.067], [9.658, 9.838, 5.391], [4.358, 3.107, 6.372], [4.987, 6.878, 5.36], [2.139, 1.494, 8.47], [8.892, 5.119, 12.949], [1.559, 10.446, 6.399], [4.772, 1.084, 12.281], [0.732, 6.16, 6.131], [6.57, 6.749, 5.85], [5.188, 7.986, 9.037], [3.713, 6.039, 6.022], [9.44, 8.628, 7.686], [3.912, 6.239, 7.626], [4.696, 3.012, 10.537], [3.828, 8.864, 9.153], [2.613, 7.793, 9.416], [8.556, 4.02, 8.448], [9.779, 0.637, 7.635], [1.421, 0.037, 16.621], [9.199, 6.406, 12.007], [2.232, 6.563, 5.63], [0.165, 2.17, 10.334], [5.524, 5.307, 9.533], [0.807, 8.039, 12.069], [8.252, 3.106, 9.733], [9.852, 7.8, 11.554], [7.074, 5.351, 5.2], [8.817, 5.601, 8.771], [9.302, 3.754, 12.037], [9.993, 3.36, 5.962], [0.841, 5.904, 10.234], [8.978, 9.137, 11.984], [3.708, 4.437, 5.674], [0.616, 10.076, 9.492], [3.584, 1.677, 6.283], [3.177, 6.796, 11.701], [7.146, 3.866, 5.868], [3.038, 4.946, 9.78], [2.009, 0.653, 11.237], [8.432, 10.208, 9.594], [2.294, 0.338, 15.281], [5.812, 2.971, 5.638], [2.782, 2.009, 18.919], [0.378, 6.089, 23.327], [7.382, 6.088, 23.32], [3.881, 9.97, 21.85], [5.63, 2.134, 22.95], [7.381, 9.972, 21.851], [5.63, 3.605, 21.557], [9.133, 6.133, 21.364], [9.13, 2.134, 22.957], [4.714, 9.046, 12.991], [5.512, 9.188, 15.266], [5.191, 7.144, 15.232], [0.659, 7.882, 16.689], [5.632, 6.132, 21.364], [9.131, 3.605, 21.566], [3.729, 6.127, 16.4], [3.76, 5.178, 14.625], [4.321, 3.903, 19.355], [5.9, 8.089, 18.945], [7.381, 4.719, 21.847], [7.377, 3.282, 23.377], [0.328, 4.622, 19.722], [0.381, 4.721, 21.853], [6.529, 1.674, 16.832], [6.652, 2.413, 18.89], [4.142, 7.711, 19.772], [2.179, 3.884, 18.534], [1.942, 0.195, 18.644], [2.501, 5.962, 18.311], [5.79, 8.951, 17.241], [2.127, 0.885, 21.367], [2.13, 8.858, 21.566], [9.148, 8.948, 19.21], [0.21, -0.135, 19.672], [5.787, 3.486, 16.444], [0.379, 9.972, 21.853], [5.632, 0.882, 21.367], [6.24, 4.456, 18.313], [2.127, 6.136, 21.369], [10.163, 6.201, 17.131], [3.881, 4.72, 21.848], [0.518, 2.726, 17.997], [3.882, 6.086, 23.323], [5.454, 6.266, 17.87], [9.13, 8.856, 21.561], [3.881, 3.279, 23.375], [4.876, 1.033, 17.649], [5.631, 8.854, 21.56], [4.736, 1.698, 19.454], [10.062, 8.091, 15.098], [8.178, 4.617, 17.403], [0.38, 0.839, 23.328], [7.613, 4.715, 19.789], [9.29, 5.794, 18.981], [2.13, 2.134, 22.953], [9.762, 5.02, 14.295], [7.379, 8.53, 23.378], [0.377, 8.532, 23.378], [1.99, 8.741, 18.244], [2.382, 7.381, 15.853], [2.264, 7.363, 19.616], [2.129, 7.384, 22.954], [3.881, 8.529, 23.377], [0.381, 3.282, 23.38], [7.339, -0.734, 19.72], [7.381, 0.839, 23.326], [6.606, 9.971, 11.334], [3.88, 0.837, 23.322], [2.131, 3.606, 21.564], [9.13, 0.885, 21.37], [5.631, 7.382, 22.95], [9.13, 7.383, 22.95], [0.038, 7.457, 19.476], [2.267, 1.962, 15.071], [7.376, 8.614, 14.686], [5.091, 6.081, 13.105], [4.022, 3.182, 15.006], [8.163, 6.676, 15.556], [9.537, 9.203, 17.349], [8.55, 1.574, 17.084], [-0.573, 3.402, 16.058], [2.441, 9.141, 12.335], [2.959, 4.105, 16.74], [9.022, -0.255, 15.194], [1.049, 2.055, 12.989], [6.559, 0.527, 15.239], [5.425, 3.517, 13.134], [3.768, -0.149, 19.755], [7.397, 5.441, 13.477], [9.08, 2.238, 19.296], [1.556, 10.298, 13.909], [7.875, 7.316, 18.87]]}, "run_times": ["melt and quench of 2 cells with the learned potential PET-MAD, 64 runs (164 atoms): 2,238 to 6,788 s each on 4 vCPUs (AMD EPYC, Intel Xeon).", "r²SCAN relaxation, 128 runs (164 atoms): 142 to 1,430 s each on 16 vCPUs (AMD EPYC, Intel Xeon).", "HSE06 single point, 4 runs (164 atoms): 454 to 847 s each on 16 vCPUs (AMD EPYC, Intel Xeon)."]}